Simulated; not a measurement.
{"series": "Ir(CH2CHCH2)(CH2CHCH)*, on the clean faces of conductors", "what_changes": "the face", "about": "These values are gathered from the members' own records, and the series may have further members that aren't given here. A pair of members is compared in the methods that have both. The methods disagree on it if two put it in opposite orders, each by more than any stated margin, and it's otherwise too close to tell if one is within that margin. Signs are counted likewise. A percentage is null where the mean size is within the margin. Agreement between methods doesn't show that they're right.", "quantities": [{"quantity": "the energy of Ir(solid) + 6 CH4(g) → Ir(CH2CHCH2)(CH2CHCH)* + 7.5 H2(g), in eV", "methods_and_checks": ["Plane-wave PAW DFT. rev-vdW-DF2 made the structures and vibrations, from starts that learned potentials proposed, and r²SCAN+rVV10, optB88-vdW and RPBE are single points on those structures. optB88-vdW is close kin to rev-vdW-DF2, so their agreement shows little, and RPBE has no dispersion, so it binds large fragments too weakly. A star marks what is adsorbed. Each fragment is alone in its cell on a clean face, where a film that grows is crowded and rough. Energies are electronic, with no zero-point energy unless they say so. Against 9 binding energies of H, O and small molecules on Ru, Rh and Ir, derived from measurements, the mean absolute error was 0.33 eV (29% of the mean size) in rev-vdW-DF2, 0.49 (43%) in r²SCAN+rVV10, 0.33 (29%) in optB88-vdW and 0.29 (25%) in RPBE. In rev-vdW-DF2, all of them were too strong. RPBE's error is mostly that of NH₃ and two alkanes, which it binds too weakly or not at all. In rev-vdW-DF2, 7 differences between them of over 0.2 eV (0.61 on average) were 25% off, and 100% had the right sign. So rev-vdW-DF2 missed our pass mark (0.2 eV and 25%, with differences under 50% off and 85% right in sign). Trends between faces are barely tested. No measured case had a halogen, a precursor or a large ligand, or was on Mo or a compound. In all 26 whole reactions that were checked against tabulated enthalpies (of metal halides, carbonyls and RuO₄), all four methods put the way from the gaseous precursor to the film too far uphill, by a mean 1.6 to 1.9 eV a molecule (47% to 57% of the mean size). Their spread doesn't show this error, and how it's shared among the steps is unknown."], "members": [{"member": "Ir(100)", "rev-vdW-DF2": 3.8, "r²SCAN+rVV10": 4.09, "optB88-vdW": 3.81, "RPBE": 5.87}, {"member": "Ir(111)", "rev-vdW-DF2": 4.8, "r²SCAN+rVV10": 5.07, "optB88-vdW": 4.78, "RPBE": 6.97}, {"member": "Ir(211)", "rev-vdW-DF2": 3.38, "r²SCAN+rVV10": 3.58, "optB88-vdW": 3.47, "RPBE": 5.64}, {"member": "IrAl(110)", "rev-vdW-DF2": 4.98, "r²SCAN+rVV10": 5.38, "optB88-vdW": 4.99, "RPBE": 6.85}, {"member": "IrSi(011)", "rev-vdW-DF2": 5.1, "r²SCAN+rVV10": 5.39, "optB88-vdW": 5.22, "RPBE": 7.08}], "agreement": {"margin": 0.05, "all methods but RPBE": {"on_each_member's_sign": {"agree": 5, "disagree": 0}, "on_each_pair's_order": {"agree": 9, "disagree": 0, "too_close_to_tell": 1}}, "all methods": {"on_each_member's_sign": {"agree": 5, "disagree": 0}, "on_each_pair's_order": {"agree": 8, "disagree": 1, "too_close_to_tell": 1}}, "r²SCAN+rVV10 against rev-vdW-DF2": {"on_each_member's_sign": {"agree": 5, "disagree": 0}, "on_each_pair's_order": {"agree": 9, "disagree": 0, "too_close_to_tell": 1}, "mean_difference": 0.29, "mean_absolute_difference_as_percent_of_the_mean_size": 6.6, "mean_absolute_difference_in_changes_between_members_as_percent_of_their_mean_size": 9.1}, "optB88-vdW against rev-vdW-DF2": {"on_each_member's_sign": {"agree": 5, "disagree": 0}, "on_each_pair's_order": {"agree": 10, "disagree": 0}, "mean_difference": 0.042, "mean_absolute_difference_as_percent_of_the_mean_size": 1.1, "mean_absolute_difference_in_changes_between_members_as_percent_of_their_mean_size": 7.8}, "RPBE against rev-vdW-DF2": {"on_each_member's_sign": {"agree": 5, "disagree": 0}, "on_each_pair's_order": {"agree": 9, "disagree": 1}, "mean_difference": 2.07, "mean_absolute_difference_as_percent_of_the_mean_size": 46.9, "mean_absolute_difference_in_changes_between_members_as_percent_of_their_mean_size": 21.0}}}]}